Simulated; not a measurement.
{"formula": "MgTiPt14", "space_group": "P4/mmm", "property": "plasma frequency and Fermi velocity", "method": {"name": "r²SCAN", "program": "The DFT code and BoltzTraP2 26.3.1", "known_error": "In our tests on 28 metals, its plasma frequencies missed the measured ones by 13% in the median and were mostly too high, most of all in the magnets Fe and FeSn, at 1.7 and 2.6 times the measured."}, "notes": ["BoltzTraP2 interpolated the bands from 1443 irreducible k-points. The sums over the Fermi surface are at 300 K, without spin–orbit coupling. The plasma frequency is Drude's, unscreened. All electrons are taken to have one mean free path λ, which isn't calculated. Correlations that make electrons heavier are left out."], "structure": {"cell": {"a": 5.53, "c": 7.947}, "sites": [["Mg", "1a", 0, 0, 0], ["Ti", "1c", 0.5, 0.5, 0], ["Pt", "1b", 0, 0, 0.5], ["Pt", "1d", 0.5, 0.5, 0.5], ["Pt", "2e", 0, 0.5, 0.5], ["Pt", "2f", 0, 0.5, 0], ["Pt", "8r", 0.2519, 0.2519, 0.2439]], "relaxed_in": "r²SCAN", "starting_structure": "a calculated one from the Alexandria database"}, "values": {"plasma_frequency_eV": 4.43, "rms_fermi_velocity_1e5_m_per_s": 3.23, "resistivity_times_mean_free_path_1e-16_ohm_m2": 9.11, "lowest_plasma_frequency_eV": 3.93, "highest_plasma_frequency_eV": 4.67, "resistivity_times_mean_free_path_along_best_axis_1e-16_ohm_m2": 8.66, "resistivity_times_mean_free_path_along_worst_axis_1e-16_ohm_m2": 10.2}, "ground_state": {"method": "r²SCAN", "program": "dft", "energy_above_hull_meV_per_atom": 40, "magnetic_order": "none"}, "notes_on_the_results": {"notes": ["The plasma frequency is 4.67 eV in the ab plane and 3.93 along c, with a root mean square of 4.43. On their own k-mesh, these sums have 1.10 states per eV and atom at the Fermi level.", "The resistivity times λ is 8.66 × 10⁻¹⁶ Ω m² in the ab plane and 10.2 along c, with a harmonic mean of 9.11."]}, "run_times": {"this_property": ["r²SCAN single point with band energies, 11 runs (16 atoms, 245 k-points): from 15 s (bands at 40 k-points) to 66 s (bands at 481 k-points) on 16 vCPUs (Intel Xeon), summing to 8.1 min.", "BoltzTraP2, band interpolation and Boltzmann transport, 5 runs (16 atoms, 15 bands): from 5 s (40 irreducible k-points) to 22 s (1,443 irreducible k-points) on 4 vCPUs (Intel Xeon), summing to 52 s.", "Together these used 2.2 vCPU-hours."]}}